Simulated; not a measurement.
{"material": "amorphous Y₃₃Ti₂₈Si₂₀Ta₁₉ oxide", "family": "amorphous high-κ oxides", "design": {"base": "Y", "second": "Ti", "second_percent": 28, "third": "Si", "third_percent": 20, "fourth": "Ta", "fourth_percent": 19, "nitrogen": 0}, "nominal_atomic_percent": {"O": 65.87, "Si": 6.83, "Ta": 6.48, "Ti": 9.56, "Y": 11.26}, "method": "One cell of this glass, which learned potentials quenched from the melt and DFT then relaxed. One cell's values scatter about the glass's. Springs kept the hot anions from pairing. So fast a quench leaves more disorder than a real glass has, and the composition may really crystallise or unmix. VASP then calculated the cells in r²SCAN+rVV10 at one k-point, without spin. A cell counts as relaxed if no force is over 0.15 eV/Å. A learned potential proposes how the ions follow a strain or a field, and directions in which it slides are pinned. That can leave one cell's modulus a fifth too high. The moduli are Voigt's averages, an upper bound. Neighbours are counted within 1.32 times the cation's usual distance to its three nearest anions, and their means are over the cations. The mean bond length averages each kind of bond's median. The formation energy is from the elements' crystals and molecules, whose runs had their own cutoff and k-meshes, with no correction. The electrons' responses are plain r²SCAN's. The spectrum is of independent electrons on a finer mesh, with the empty bands raised by HSE06's shift. Tauc's line is fitted where α is 30,000 to 200,000 per cm, and no gap is given where it ends well below the cells' lowest transitions. The index is at 633 nm, from ε∞ in a finite field, with that spectrum's dispersion.", "check_against_measurements": {"summary": "Against measurements on dense films and bulk glasses of oxides and oxynitrides, this method's mean error, and its root-mean-square error in a change, were: density 1% low and 5% (45 cases); Young's modulus 18% low and 21% (29 cases); index 1% high and 3% (34 cases); dielectric constant κ 3% low and 37% (76 cases); Tauc gap 13% low and 23% (31 cases, and 1 with no value). Over amorphous materials of all sorts, they were 1% high and 2% for 50 bond lengths, and 1% high and 13% for 53 coordination numbers. No formation energy or thermal conductivity was compared.", "properties": {"density": {"bar": "met", "least_change_taken_as_resolved": "12%"}, "Young's modulus": {"bar": "missed, with an error in a change of 21% (23% among films), against a bar of 11% and 64% for predicting no change", "least_change_taken_as_resolved": "26%"}, "refractive index": {"bar": "missed, with an error in a change of 4.1% among films, against a bar of 3.5% and 19% for predicting no change", "least_change_taken_as_resolved": "7%"}, "dielectric constant κ": {"bar": "missed, with an error in a change of 37% (45% among films), against a bar of 15% and 90% for predicting no change", "least_change_taken_as_resolved": "57%"}, "Tauc gap": {"bar": "missed, with an error in a change of 23%, against a bar of 9% and 39% for predicting no change", "least_change_taken_as_resolved": "26%"}, "mean bond length": {"bar": "missed, with an error in a change of 2.7% among films, against a bar of 2% and 22% for predicting no change", "least_change_taken_as_resolved": "4%"}, "mean coordination number": {"bar": "missed, with an error in a change of 13% (15% among films), against a bar of 10% and 69% for predicting no change", "least_change_taken_as_resolved": "17%"}}}, "atoms_in_the_cell": {"O": 67, "Si": 7, "Ta": 6, "Ti": 10, "Y": 12}, "density_g_per_cm3": 4.926, "youngs_modulus_gpa": 87.004, "mean_coordination": 5.6, "mean_bond_length_angstrom": 2.055, "formation_energy_ev_per_atom": -3.391, "static_dielectric_constant": 18.223, "refractive_index": 2.004, "tauc_gap_ev": 4.498, "bulk_modulus_gpa": 83.512, "shear_modulus_gpa": 32.798, "electronic_dielectric_constant": 3.873, "hse06_gap_between_levels_at_gamma_ev": 4.565, "failures": [], "structure_from_the_learned_potential": {"cubic_cell_side_angstrom": 10.965, "positions_angstrom": {"O": [[7.9, 5.995, 4.816], [2.951, 10.768, 6.694], [5.699, 7.341, 7.276], [9.184, 3.595, 4.628], [3.386, 6.692, 2.776], [3.778, 9.401, 3.639], [2.996, 7.009, 7.876], [5.066, 4.965, 1.223], [6.897, 4.09, 9.921], [2.768, 10.403, 9.131], [9.006, 0.063, 9.002], [9.132, 5.815, 8.428], [0.474, 5.394, 8.943], [4.921, 5.779, 9.856], [10.687, 3.684, 7.089], [5.291, 6.142, 4.785], [7.079, 10.211, 10.409], [6.5, 10.831, 2.924], [7.527, 9.836, 7.315], [2.278, 1.457, 0.065], [6.616, 6.462, 2.57], [10.779, 10.645, 10.862], [1.126, 1.961, 4.681], [1.487, 2.322, 8.684], [2.991, 4.401, 7.179], [9.103, 8.471, 9.136], [5.195, 10.496, 8.166], [3.68, 3.108, 5.052], [10.716, 5.992, 5.589], [1.83, 0.65, 2.574], [1.175, 8.048, 9.605], [10.094, 6.739, 0.114], [5.162, 0.332, 5.304], [4.38, 1.242, 3.059], [9.102, 4.973, 2.284], [1.653, 5.839, 0.994], [7.828, 3.794, 7.438], [3.948, 10.675, 0.983], [10.719, 7.971, 7.286], [5.556, 8.508, 1.484], [0.818, 3.576, 10.965], [10.26, 0.328, 3.399], [8.573, 1.265, 0.938], [6.81, 8.417, 4.443], [9.416, 3.289, 9.293], [3.773, 8.211, 5.896], [9.779, 7.397, 3.601], [8.766, 9.343, 1.549], [10.903, 2.612, 2.347], [7.016, 6.912, 10.806], [1.652, 8.471, 1.758], [3.541, 7.368, 0.244], [0.15, 10.491, 7.5], [6.187, 2.602, 5.84], [7.013, 1.757, 8.953], [7.894, 1.353, 4.301], [9.38, 9.233, 5.603], [2.767, 6.036, 5.178], [0.587, 4.895, 3.49], [1.303, 8.519, 5.01], [8.955, 1.347, 6.682], [3.245, 3.793, 10.076], [2.787, 3.442, 2.213], [6.312, 3.126, 3.164], [5.394, 4.817, 7.279], [4.09, 1.831, 7.994], [4.943, 2.35, 0.519]], "Si": [[7.777, 3.155, 8.928], [3.712, 0.228, 8.076], [2.497, 7.168, 1.494], [1.959, 2.751, 10.118], [0.512, 1.346, 3.265], [10.155, 4.53, 8.344], [6.637, 6.824, 4.176]], "Ta": [[4.489, 3.238, 6.768], [10.485, 7.154, 9.373], [9.465, 9.572, 7.558], [1.139, 4.117, 1.824], [9.578, 5.397, 4.086], [8.934, 10.635, 0.142]], "Ti": [[10.61, 7.828, 5.267], [2.908, 7.74, 4.373], [8.114, 2.632, 5.904], [5.447, 6.821, 0.706], [6.959, 10.898, 8.811], [6.02, 1.438, 4.104], [4.168, 6.342, 6.653], [5.092, 3.999, 10.671], [3.619, 1.487, 1.399], [4.994, 9.933, 2.343]], "Y": [[8.533, 7.126, 1.497], [10.592, 1.535, 8.137], [8.469, 2.751, 2.538], [1.413, 4.172, 5.606], [6.804, 6.075, 8.613], [1.85, 10.051, 0.207], [2.989, 0.51, 4.595], [1.898, 8.929, 7.509], [8.504, 10.132, 3.682], [4.62, 4.546, 3.351], [2.644, 5.939, 9.663], [5.669, 9.316, 6.173]]}}, "structure_relaxed_by_dft": {"cubic_cell_side_angstrom": 10.955, "positions_angstrom": {"O": [[7.882, 5.973, 4.823], [2.942, 10.772, 6.687], [5.688, 7.343, 7.266], [9.192, 3.584, 4.642], [3.401, 6.685, 2.775], [3.794, 9.398, 3.633], [3.001, 7.018, 7.875], [5.027, 4.959, 1.207], [6.886, 4.089, 9.915], [2.769, 10.391, 9.13], [8.992, 0.066, 8.994], [9.12, 5.83, 8.412], [0.475, 5.393, 8.927], [4.908, 5.775, 9.839], [10.682, 3.673, 7.078], [5.261, 6.152, 4.794], [7.07, 10.179, 10.391], [6.49, 10.837, 2.911], [7.514, 9.817, 7.314], [2.296, 1.449, 0.061], [6.582, 6.421, 2.576], [10.776, 10.631, 10.84], [1.138, 1.953, 4.665], [1.503, 2.291, 8.66], [2.995, 4.423, 7.175], [9.11, 8.494, 9.162], [5.184, 10.484, 8.143], [3.68, 3.131, 5.051], [10.702, 5.985, 5.597], [1.831, 0.638, 2.555], [1.183, 8.04, 9.612], [10.081, 6.715, 0.133], [5.159, 0.328, 5.297], [4.364, 1.298, 3.079], [9.085, 4.956, 2.282], [1.662, 5.84, 0.986], [7.831, 3.794, 7.429], [3.962, 10.668, 1.001], [10.703, 7.963, 7.288], [5.592, 8.482, 1.481], [0.819, 3.563, 10.936], [10.239, 0.34, 3.394], [8.559, 1.255, 0.921], [6.804, 8.405, 4.425], [9.408, 3.299, 9.289], [3.756, 8.215, 5.887], [9.763, 7.382, 3.608], [8.747, 9.328, 1.547], [10.896, 2.605, 2.332], [7.011, 6.881, 10.794], [1.656, 8.466, 1.797], [3.539, 7.381, 0.244], [0.15, 10.49, 7.493], [6.18, 2.598, 5.845], [7.006, 1.755, 8.937], [7.887, 1.35, 4.303], [9.381, 9.231, 5.593], [2.737, 6.046, 5.174], [0.574, 4.894, 3.482], [1.299, 8.528, 5.014], [8.943, 1.324, 6.679], [3.246, 3.784, 10.048], [2.775, 3.439, 2.205], [6.329, 3.137, 3.178], [5.401, 4.821, 7.266], [4.094, 1.839, 8.008], [4.941, 2.353, 0.523]], "Si": [[7.77, 3.157, 8.922], [3.703, 0.238, 8.073], [2.501, 7.164, 1.497], [1.965, 2.737, 10.096], [0.515, 1.342, 3.251], [10.14, 4.537, 8.322], [6.624, 6.804, 4.178]], "Ta": [[4.496, 3.239, 6.764], [10.477, 7.147, 9.38], [9.453, 9.573, 7.554], [1.127, 4.12, 1.807], [9.571, 5.389, 4.083], [8.925, 10.61, 0.128]], "Ti": [[10.602, 7.823, 5.274], [2.903, 7.743, 4.363], [8.11, 2.62, 5.896], [5.432, 6.805, 0.696], [6.935, 10.886, 8.797], [6.011, 1.442, 4.102], [4.15, 6.329, 6.643], [5.076, 3.989, 10.648], [3.616, 1.488, 1.411], [5.013, 9.903, 2.331]], "Y": [[8.508, 7.11, 1.496], [10.581, 1.537, 8.131], [8.478, 2.726, 2.545], [1.421, 4.163, 5.599], [6.793, 6.081, 8.6], [1.85, 10.04, 0.224], [2.987, 0.492, 4.585], [1.896, 8.926, 7.51], [8.495, 10.115, 3.67], [4.628, 4.544, 3.34], [2.64, 5.938, 9.65], [5.664, 9.297, 6.163]]}}, "run_times": ["melt and quench on the learned potential PET-MAD-S 1.6 (with VASP's single points, to correct its pressure), 6 runs (100 to 103 atoms): 3,450 to 9,964 s each on 4 vCPUs (AMD EPYC, Intel Xeon).", "r²SCAN+rVV10 relaxation in VASP, 6 runs (100 to 103 atoms): 294 to 2,612 s each on 16 vCPUs (AMD EPYC, Intel Xeon).", "r²SCAN response to a field in VASP, 4 runs (100 to 103 atoms): 850 to 1,352 s each on 16 vCPUs (AMD EPYC, Intel Xeon).", "r²SCAN+rVV10 force constants in VASP, 4 runs (100 to 103 atoms): 490 to 930 s each on 16 vCPUs (AMD EPYC, Intel Xeon).", "r²SCAN+rVV10 elastic constants in VASP, 6 runs (100 to 103 atoms): 625 to 939 s each on 16 vCPUs (AMD EPYC, Intel Xeon).", "HSE06 levels in VASP, 4 runs (100 to 103 atoms): 167 to 465 s each on 16 vCPUs (AMD EPYC).", "r²SCAN optical spectrum in VASP, 4 runs (100 to 103 atoms): 505 to 1,549 s each on 16 vCPUs (AMD EPYC, Intel Xeon)."]}